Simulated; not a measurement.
{"formula": "Ba2YHO3", "space_group": "P4/nmm", "property": "spin–orbit splittings at the band edges", "method": {"name": "r²SCAN with spin–orbit coupling", "program": "dft", "known_error": "In our tests on 11 semiconductors with no atom heavier than tellurium, r²SCAN's split-off energies were typically 5% under the measured ones (in Carrier and Wei, arXiv:cond-mat/0403409), while its gaps are usually too narrow, and its spin splittings have had only one test against measurement (Sakano et al., arXiv:1205.3005)."}, "notes": ["The bands, and so the gap, were made self-consistent with spin–orbit coupling, with no atom moved.", "The crystal has an inversion, which with time reversal keeps every level twofold, so no band's spins are split.", "Coordinates of k are in the reciprocal axes of the conventional cell.", "The remaining notes are on the crystal's structure and ground state.", "The gap in r²SCAN is typically 20 to 30% too narrow, by our tests."], "values": {"r²SCAN_gap_without_the_coupling_eV": 3.74, "r²SCAN_gap_with_the_coupling_eV": 3.74, "valence_top_at": "near k = (0.1, 0.1, 0)", "conduction_bottom_at": "Γ", "valence_spin_splitting_meV": 0, "valence_spin_splitting_coefficient_α_eV_Å": 0, "conduction_spin_splitting_meV": 0, "conduction_spin_splitting_coefficient_α_eV_Å": 0}, "structure": {"origin_choice": 2, "cell": {"a": 4.371, "c": 13.874}, "sites": [["Ba", "2c", 0.25, 0.25, 0.1004], ["Ba", "2c", 0.25, 0.25, 0.375], ["Y", "2c", 0.25, 0.25, 0.7638], ["O", "2c", 0.25, 0.25, 0.9204], ["O", "4f", 0.75, 0.25, 0.2599], ["H", "2c", 0.25, 0.25, 0.5781]], "relaxed_in": "r²SCAN", "starting_structure": "a guess, made by putting other elements into another crystal's structure, and relaxing or resizing it with learned potentials"}, "ground_state": {"method": "r²SCAN", "program": "dft", "energy_above_hull_meV_per_atom": 0, "magnetic_order": "none"}, "notes_on_the_results": {"notes": ["Without the coupling, neither edge is a threefold level that lies clear of the other bands, so no split-off energy is given."]}, "run_times": {"this_property": ["r²SCAN+SOC single point with band energies (14 atoms, 32 k-points, with a search for the band edges over many further k-points): 7 s on 16 vCPUs (AMD EPYC)."]}}